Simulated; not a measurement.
{"formula": "InWO4", "space_group": "P2_1/c", "property": "lattice thermal conductivity", "of": {"temperature_K": 600}, "method": {"name": "the phonons' Boltzmann equation with three-phonon, four-phonon and isotope scattering but none by spins, and wave-like tunnelling between branches, on forces from r²SCAN+U", "program": "The DFT code, phono3py 4.13 and FourPhonon 1.3, with our own scripts for the force constants", "known_error": "Our test against measurement left out runs that failed such a check."}, "notes": ["The crystal is taken as perfectly ordered, and any mixing of its elements on one kind of site, as in a solid solution, would usually lower the conductivity, and greatly if their masses differ widely.", "The forces are those of the antiferromagnetic state that was calculated, at 0 K. Heat that the spins carry is left out, and so is their scattering of phonons. That scattering would lower the lattice's part, above all where the spins are disordered. In our test at 300 K, MnF₂, MnO and MnTe, and NiO and Fe₂O₃ with a U, came out at 0.7 to 1.4 times their measured conductivities, but Cr₂O₃ at 3.4 times.", "Wavevectors q are in the reciprocal axes of the conventional cell.", "The values leave out spin–orbit coupling.", "The remaining notes are on the crystal's structure and ground state.", "The gap in r²SCAN+U may be too narrow, but a U on Mo or W can also open a gap in a crystal that is really a metal.", "The magnetic orders were compared without spin–orbit coupling, which is strong on W, and can change which is lowest.", "r²SCAN+U can choose the wrong magnetic order, or give one to a crystal that really has none.", "A U can give moments to a compound with one d electron that really has none, as it does the metal SrVO₃, and VO₂, whose ions really pair."], "caution": "Some of these results are doubtful; see the notes after them.", "structure": {"cell": {"a": 5.777, "b": 4.72, "c": 5.68, "beta": 110.22}, "sites": [["In", "2a", 0, 0, 0], ["W", "2d", 0.5, 0, 0.5], ["O", "4e", 0.1691, 0.1672, 0.3682], ["O", "4e", 0.3725, 0.7176, 0.6731]], "relaxed_in": "r²SCAN+U (U = 3 eV on W)", "starting_structure": "a calculated one from the Alexandria database"}, "values": {"conductivity_W_per_m_K": null}, "ground_state": {"method": "r²SCAN+U", "program": "dft", "energy_above_hull_meV_per_atom": 38, "magnetic_order": "antiferromagnetic"}, "notes_on_the_results": {"notes": ["The conductivity isn't settled, since the fitted force constants miss the cubic forces by 27.7%, where the limit is 25%. That is a failure of the fit, which in a magnet or a metal can come of the electrons changing their state as the atoms move.", "The solution itself came to 4.94 W/(m K), as a mean over directions. That and the figures below may be far off, and count as no values. The force constants were fitted to the forces in 54 randomly displaced supercells, with Born charges found by perturbation theory with PBEsol+U, on the crystal as relaxed in that, with a U of 6.2 eV on W.", "By direction, the solution came to 4.49 W/(m K) along a, 4.88 along b and 5.25 along c, and its principal values are 4.47, 4.88 and 5.48. The lowest lies 9° from a.", "The heat capacity is 3.17 MJ/(m³ K). In displacements as large as classical thermal motion's, the cubic forces are 22% of the harmonic ones. The strongest bonds set that figure, which says little of a loosely held atom. Over all the modes, most of which carry little heat, the phonons' widths are on average 4.6% of their frequencies. Four-phonon collisions make 10% of the scattering of those that carry the heat.", "Half of the heat is carried by phonons below 71 cm⁻¹, and nine tenths below 225, in a spectrum that reaches 825. Half is carried by free paths of over 13 nm, in modes that hold 1.4% of the heat capacity. Half is carried by phonons that are faster than 3.1 km/s, and half by those that live longer than 3.9 ps. These medians follow whichever modes still carry the heat, so more scattering can raise them.", "By frequency, in steps of 50 cm⁻¹ from zero, the shares of the heat are 31, 34, 18, 5, 3, 2 and 2%, with 4% above 350. By branch, counted from the lowest at each wavevector, the first 6 carry 30, 17, 19, 3, 5 and 5%, and the other 30 together 19%.", "These are the 8 modes with the largest shares of the heat on this mesh of 729 wavevectors, each with its number of equivalent wavevectors, its frequency, speed and lifetime, and their joint share: branch 3 at q = (0, 0, 1/9), ×2, 47 cm⁻¹, 6.7 km/s, 21 ps, 2.8%; branch 1 at q = (1/9, 0, 0), ×2, 21 cm⁻¹, 3.1 km/s, 91 ps, 2.6%; branch 3 at q = (0, 1/9, 0), ×2, 43 cm⁻¹, 5.4 km/s, 17 ps, 1.9%; branch 3 at q = (1/9, 0, 0), ×2, 43 cm⁻¹, 6.3 km/s, 16 ps, 1.9%; branch 3 at q = (0, 1/9, 1/9), ×4, 71 cm⁻¹, 6.5 km/s, 7.0 ps, 1.7%; branch 1 at q = (0, 1/9, 0), ×2, 27 cm⁻¹, 3.4 km/s, 37 ps, 1.6%; branch 3 at q = (1/9, 0, −1/9), ×2, 44 cm⁻¹, 5.6 km/s, 16 ps, 1.6%; branch 1 at q = (1/9, 0, −1/9), ×2, 24 cm⁻¹, 3.2 km/s, 47 ps, 1.5%. The modes nearest Γ also stand for the longer waves that the mesh misses, so their shares, and those of the lowest frequencies, depend on the mesh.", "It would be 9% higher without four-phonon scattering, the same with one isotope of each element, and the same by relaxation times. Tunnelling between modes gives 13% of it, or 0.62 W/(m K), which is left out of the shares of the heat above. Our own correction for the longest sound waves, which phono3py's mesh samples poorly, gives 10% of the conductivity. In grains of 100 nm, whose walls scatter every phonon, it is 3.99 W/(m K), or 81% as much. Of the heat in those grains, tunnelling aside, half is carried below 83 cm⁻¹ and nine tenths below 257, and the lowest three branches carry 58%. With the bulk crystal's tunnelling, the conductivity within such a grain is 3.54 W/(m K) along a, 4.05 along b and 4.27 along c. Tunnelling isn't calculated again for the mean values without four-phonon scattering, with one isotope of each element and in grains, but is held at 0.62 W/(m K).", "By the fitted force constants, the lowest optical mode at Γ is 96 cm⁻¹, with 45% of its kinetic energy on In, 44% on W and 10% on O; and the lowest mode of the waves that double the cell, at q = (1/2, 1/2, 1/2), is 50 cm⁻¹, with 55% of its kinetic energy on W and 38% on In.", "At 600 K its phonons are strongly damped. Heat then also shifts their frequencies, which is left out, and can change the value by a third or more.", "A separate calculation of its harmonic spectrum, by frozen waves, found no imaginary mode at its own wavevectors.", "The remaining notes are on the crystal's structure and ground state.", "The crystal lies 38 meV per atom above another structure of this formula, one built by analogy with a form of AlWO₄, in space group Cmmm."]}, "run_times": {"this_property": ["Drawing of randomly displaced supercells: 2 s on 4 vCPUs (Intel Xeon).", "r²SCAN+U single point, 62 runs (spin-polarised): from 49 s (72 atoms, 8 k-points) to 6.3 min (96 atoms, 8 k-points) on 16 vCPUs (AMD EPYC), summing to 2.1 h.", "PBEsol+U single point, 4 runs (24 atoms, spin-polarised): from 9 s (24 k-points, light settings) to 15 s (36 k-points) on 4 vCPUs (AMD EPYC), summing to 49 s.", "PBEsol+U single point (24 atoms, 144 k-points, spin-polarised): 16 s on 16 vCPUs (AMD EPYC).", "PBEsol+U search for the lowest filling of the orbitals, 2 runs (24 atoms, 8 k-points, spin-polarised, light settings): 10 to 54 s each on 4 vCPUs (AMD EPYC).", "PBEsol+U relaxation (24 atoms, 36 k-points, spin-polarised, 6 steps): 14 s on 16 vCPUs (AMD EPYC).", "PBEsol+U single point with band energies, 2 runs (24 atoms, 144 k-points, spin-polarised): 16 s (bands at 37 k-points) and 28 s (bands at 93 k-points) on 16 vCPUs (AMD EPYC).", "PBEsol+U DFPT permittivity and Born charges with their ground state (24 atoms, 105 k-points, 192-point k-mesh for the field's response in a reduced basis, spin-polarised): 8.4 min on 16 vCPUs (AMD EPYC).", "phono3py and FourPhonon, phonon Boltzmann transport with three-phonon scattering and randomly sampled four-phonon processes, after a fit of force constants to given forces (12 atoms, 729 three-phonon q-points): 6.6 min on 16 vCPUs (AMD EPYC).", "Together these used 38 vCPU-hours."]}}